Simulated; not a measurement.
{"formula": "CaLaCrTiO6", "space_group": "Pc", "property": "magnetic ground state among collinear orders", "method": {"name": "r²SCAN+U (U = 1 eV on Cr and 1.4 eV on Ti)", "program": "dft", "known_error": "On oxides and halides with a U in our tests, it told rightly whether a magnet has a net moment or is an antiferromagnet in 158 of 184, missed measured ordered moments by 0.3 μB on average, and gave an order to 10 of 11 that really have none. Its competing phases and elements may have used one too. Put on one zero, their energies agreed within 0.13 meV per atom in nine of ten, but about one magnetic run in fifty ended in another state."}, "notes": ["The moments are spins alone, and a site's is that within a sphere whose radius is about 0.4 of its atom's shortest bond.", "In our tests on oxides, the gap in r²SCAN with a U missed measured ones by 0.5 eV on average, and was about as often too wide as too narrow."], "caution": "Some of these results are doubtful; see the notes after them.", "values": {"magnetic_order": "antiferromagnetic", "kind_of_order_is_decided_in_this_method": true, "net_moment_μB_per_formula_unit": 0.0, "site_moments_μB": {"Cr": [2.37, -2.37]}, "list_of_orders": [{"order": "spins opposed in 3/5 of the Cr–Cr pairs at 5.46 Å and all at 5.48 Å", "energy_meV_per_magnetic_atom": -11.0}, {"order": "the ground state's order (spins opposed in 4/5 of the Cr–Cr pairs at 5.46 Å and none at 5.48 Å)", "energy_meV_per_magnetic_atom": -10.9}, {"order": "spins opposed in 2/5 of the Cr–Cr pairs at 5.46 Å and all at 5.48 Å", "energy_meV_per_magnetic_atom": -9.0}, {"order": "spins opposed in 3/5 of the Cr–Cr pairs at 5.46 Å and none at 5.48 Å", "energy_meV_per_magnetic_atom": -8.6}, {"order": "parallel spins", "energy_meV_per_magnetic_atom": 0}]}, "structure": {"cell": {"a": 5.449, "b": 5.483, "c": 9.446, "beta": 125.23}, "sites": [["Ca", "2a", 0, 0.2113, 0], ["La", "2a", 0.4877, 0.2764, 0.5009], ["Cr", "2a", 0.7414, 0.2509, 0.2499], ["Ti", "2a", 0.2432, 0.25, 0.7515], ["O", "2a", 0.0602, 0.0304, 0.2857], ["O", "2a", 0.4128, 0.4658, 0.2102], ["O", "2a", 0.4869, 0.0322, 0.7157], ["O", "2a", 0.5663, 0.2625, 0.9985], ["O", "2a", 0.9279, 0.2328, 0.502], ["O", "2a", 0.9963, 0.4611, 0.7896]], "relaxed_in": "r²SCAN+U (U = 1 eV on Cr and 1.4 eV on Ti)", "starting_structure": "a calculated one from the Materials Project"}, "ground_state": {"method": "r²SCAN+U", "program": "dft", "energy_above_hull_meV_per_atom": 2}, "notes_on_the_results": {"notes": ["By their coarse meshes of k-points, the list's energies can be several meV off.", "Spins are opposed in 4/5 of the Cr–Cr pairs at 5.46 Å and in none at 5.48 Å. The spins form alternating (001) layers, 3.9 Å apart.", "This is the lowest state found from 13 collinear starts. The list's distances and energies, per Cr, are from rougher runs with fewer k-points, on the structure relaxed from parallel spins. With the full k-points, and relaxed only where that promised a gain, this state lies 10.9 meV per Cr below parallel spins. Relaxing this order promised next to no gain, so its structure is the one to which the parallel start relaxed. The order that is lowest in the list has no final run to set against this one, so the pattern of the opposed spins is in doubt. The list leaves out further states, from −5.7 up."]}}